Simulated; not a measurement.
{"material": "amorphous Ge₈₅Al₁₀La₅ oxide", "nominal_atomic_percent": {"Al": 3.42, "Ge": 29.06, "La": 1.71, "O": 65.81}, "how_its_cells_were_made": "The learned potential PET-MAD-S 1.6 cooled 6 melts of about 100 atoms (starting temperature 3200 to 3800 K) at 71 to 84 K/ps, with its pressure corrected to DFT's, to 45% of their starting temperature, and then to 300 K in a few ps. VASP, in r²SCAN+rVV10 without spin, then relaxed each glass's atoms and volume at 0 K. Springs kept the hot anions from pairing. So fast a quench leaves more disorder than a real glass has, and the composition may really crystallise or unmix.", "cell": "Number 3 of 6. One cell's values scatter about the glass's.", "atoms_in_the_cell": {"Al": 4, "Ge": 29, "La": 2, "O": 67}, "structure": {"method": "A learned potential's quench, last relaxed in r²SCAN+rVV10 by our DFT code.", "cubic_cell_side_angstrom": 11.25, "positions_angstrom": {"Al": [[9.21, 2.07, 2.98], [1.5, 8.82, 5.99], [8.03, 3.17, 11.08], [5.98, 2.26, 9.36]], "Ge": [[4.78, 11.17, 8.29], [3.09, 6.22, 1.18], [4.84, 0.04, 5.26], [6.33, 8.79, 1.34], [7.85, 6.19, 1.29], [9.31, 8.68, 1.66], [8.02, 0.94, 5.58], [5.66, 6.62, 6.76], [0.88, 4.31, 11.0], [1.16, 9.08, 1.44], [10.58, 1.58, 0.74], [3.0, 2.89, 5.07], [8.54, 7.08, 7.73], [0.16, 4.14, 4.13], [8.02, 9.24, 10.09], [2.44, 9.71, 10.01], [3.14, 7.26, 8.41], [4.65, 5.43, 4.55], [8.22, 0.93, 8.37], [3.87, 10.4, 2.44], [3.82, 4.26, 7.68], [2.1, 6.52, 3.99], [1.98, 0.31, 7.31], [3.92, 1.03, 0.12], [9.66, 5.64, 10.19], [10.72, 10.92, 9.35], [6.59, 3.79, 2.85], [9.76, 9.55, 6.79], [4.74, 3.92, 0.36]], "La": [[10.92, 3.28, 7.65], [0.63, 0.35, 4.3]], "O": [[2.77, 7.9, 10.0], [3.49, 2.73, 11.21], [8.89, 2.1, 1.0], [9.17, 6.98, 2.12], [7.69, 4.45, 1.46], [1.92, 7.88, 7.35], [1.47, 2.81, 4.16], [6.5, 9.29, 10.92], [7.79, 9.47, 2.16], [3.94, 9.84, 9.04], [8.19, 6.38, 10.81], [6.39, 7.07, 1.59], [4.98, 10.36, 6.7], [4.62, 9.08, 1.56], [6.23, 3.42, 10.8], [11.13, 9.72, 5.74], [4.54, 10.13, 4.0], [3.59, 6.16, 2.92], [10.66, 0.99, 2.39], [11.02, 4.41, 5.78], [0.47, 2.86, 0.65], [10.33, 9.44, 8.46], [8.47, 10.85, 9.6], [11.13, 5.8, 11.09], [1.29, 10.77, 8.84], [1.69, 8.12, 4.41], [7.75, 2.13, 9.6], [5.13, 3.42, 1.97], [5.01, 4.95, 6.54], [9.78, 6.11, 8.49], [5.14, 0.83, 10.13], [4.35, 3.65, 4.35], [10.83, 0.18, 11.01], [0.94, 9.3, 10.99], [4.86, 7.5, 8.01], [8.31, 2.06, 6.9], [10.1, 1.07, 8.47], [6.31, 5.19, 3.81], [10.12, 3.54, 3.2], [7.54, 2.49, 3.39], [3.01, 5.52, 8.56], [0.78, 5.59, 3.35], [9.35, 0.96, 4.46], [9.2, 7.95, 6.37], [8.46, 10.77, 6.72], [2.64, 3.36, 6.73], [2.02, 7.56, 1.62], [7.72, 8.28, 8.69], [3.43, 1.04, 7.93], [3.46, 1.17, 4.96], [2.13, 4.82, 0.85], [2.08, 10.24, 2.47], [4.82, 3.33, 8.68], [2.93, 5.66, 5.25], [9.34, 3.95, 10.19], [2.29, 10.37, 6.06], [10.86, 9.21, 2.29], [6.42, 0.75, 4.96], [4.48, 5.67, 0.21], [2.72, 11.06, 11.17], [4.41, 0.68, 1.79], [5.25, 7.08, 5.13], [7.27, 6.08, 7.14], [9.37, 8.83, 11.15], [6.32, 0.88, 8.07], [0.79, 1.32, 6.57], [0.99, 3.83, 9.36]]}}, "density": {"method": "The volume that VASP's r²SCAN+rVV10 gave after the learned potential's quench.", "known_error": "It was 4% from the measured density (root mean square) in 45 oxide glasses and dense films.", "g_per_cm3": 4.16}, "thermal_conductivity": {"method": "Calculated by the harmonic theory of Allen and Feldman, in r²SCAN+rVV10 without spin, by our plane-wave PAW DFT code. That relaxed the cell's atoms again at its volume, to 0.003 eV/Å, and found its force constants by perturbation theory, at 500 eV and Γ. They were interpolated to 4×4×4 wavevectors, with the long-ranged forces of the Born charges. A mode's diffusivity sums its couplings to the others by the heat flux, and we gave that sum's delta function a Gaussian's standard deviation of 1.1 meV, which is four spacings of the lower half of the modes. The modes have Bose–Einstein statistics, and the structure is frozen at every temperature. Anharmonicity, the long free paths of sound waves, any electrons' heat and a film's interfaces are left out.", "known_error": "It usually reads low, and it failed its check on films. For about 55 bulk oxide glasses at room temperature, it gave a median 0.8 of the measured value, and 0.65 to 1.1 for eight in ten. About a quarter of those were measured as diffusivities, which we multiplied by our own heat capacities. For 19 oxide and nitride films the median was 0.8 too, but that range was 0.5 to 1.6, and it predicted the changes between one laboratory's films no better than assuming none. In–Zn and In–Ga–Zn oxides read 0.45 to 0.75, and no oxide of Hf or Zr could be checked. Other temperatures are nearly unchecked, and the cold values can be much lower still, as Si₃N₄'s was at 100 K.", "at_300_k_w_per_m_k": 0.631, "along_x_y_and_z_at_300_k_w_per_m_k": [0.654, 0.628, 0.611], "by_temperature_w_per_m_k": {"100 K": 0.369, "150 K": 0.477, "200 K": 0.546, "250 K": 0.595, "300 K": 0.631, "400 K": 0.679, "500 K": 0.707, "600 K": 0.725}}, "dielectric_response": {"method": "Perturbation theory in r²SCAN+rVV10 by our DFT code, on a shifted 2×2×2 mesh, with the ions' part from the harmonic modes at Γ. One soft mode can dominate that part in a cell.", "known_error": "These weren't themselves checked against measurements. In 356 oxide cells both constants were a median 2% above those of a method in VASP, whose static constant erred by about 25% against measured oxides. That one was 1.6 to 1.8 times too high for five of nine films with much La or Zr, and only 0.4 to 0.6 of the four highest measured constants, those of Nb₂O₅, SrTa₂O₆, LaLuO₃ and a bismuth borate.", "electronic_dielectric_constant": 2.98, "static_dielectric_constant": 8.87, "mean_born_charges_e": {"Al": 2.87, "Ge": 3.37, "La": 4.08, "O": -1.75}}, "run_times": ["r²SCAN+rVV10 relaxation, perturbation theory with a field and Allen–Feldman sums in our DFT code (102 atoms): 592 s on 16 vCPUs (AMD EPYC)."]}